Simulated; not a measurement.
{"formula": "Li6Mg3Zn", "space_group": "P2_1/m", "property": "optical response and colour of a metal", "method": {"name": "r²SCAN", "program": "dft", "known_error": "In our tests on 21 metals, its reflectance near 633 nm missed the measured one by 4 percentage points in the median, but by 19 to 28 in copper, TiN and AuAl₂, and in an earlier test by 38 in VN."}, "notes": ["The spectrum is that of independent particles, without local fields or spin–orbit coupling. The free electrons' damping isn't calculated, but taken as 0.1 eV. The transitions between bands are smeared by 0.1 eV, and their lifetimes, which would smooth peaks and dips, are left out.", "A reflectance is a flat surface's at normal incidence, and the colour is that of its mirror reflection in daylight. They and ε are means over polarisations. The film is free-standing and has that mean ε, and the sunlight is AM1.5G. The sphere is far smaller than the wavelength, and a value for a range is a mean over photon energy. The dip is the lowest clear local minimum from 390 to 750 nm, and its place is only rough.", "The lowest plasmon is taken as the first energy at which ε₁ rises through zero with an ε₂ under 2, or under 5 if that zero is sharp. The strongest peak of energy loss can lie far higher. Over 8 eV ε₁ often grazes zero, so the plasmon can be many eV wide, and another zero could have counted. Its energy hasn't been tested against measurement."], "values": {"unscreened_plasma_energy_of_free_electrons_eV": 5.59, "least_unscreened_plasma_energy_over_polarisations_eV": 5.16, "polarisation_of_plasmon_and_onset": "in the direction in which the crystal conducts best", "lowest_plasmon_eV": 9.98, "interband_onset_eV": null, "reflectance_percent": {"450 nm": 79, "550 nm": 77, "633 nm": 70, "650 nm": 70}, "permittivity_at_633_nm": {"ε1": -12, "ε2": 13}, "dip_in_reflectance": {"wavelength_nm": 650, "reflectance_percent": 69}, "interband_ε2": {"0.5 eV": 77, "0.75 eV": 24, "1 eV": 11, "1.25 eV": 7.5, "1.5 eV": 9.4, "2 eV": 13, "3 eV": 3.5, "5 eV": 1.2}, "plasmonic_quality_−ε1/ε2_at_633_nm": 0.94, "colour_CIELAB": {"L*": 90, "a*": -4, "b*": -2, "C*": 4}, "sunlight_absorbed_by_an_opaque_piece_percent": 19, "daylight_through_a_10_nm_film_percent": 33, "width_of_hyperbolic_range_eV": 0.0, "absorption_of_a_small_sphere_in_water_um2_per_um3": {"400 to 700 nm": 22, "700 to 1350 nm": 3.5}, "mean_interband_ε2_from_800_to_2500_nm": 19}, "structure": {"cell": {"a": 8.164, "b": 4.77, "c": 10.084, "beta": 106.8}, "sites": [["Li", "2e", 0.0392, 0.25, 0.3875], ["Li", "2e", 0.1445, 0.25, 0.6952], ["Li", "2e", 0.2194, 0.25, 0.9871], ["Li", "2e", 0.4436, 0.25, 0.604], ["Li", "2e", 0.6679, 0.25, 0.2032], ["Li", "2e", 0.8737, 0.25, 0.824], ["Mg", "2e", 0.3414, 0.25, 0.2901], ["Mg", "2e", 0.56, 0.25, 0.9083], ["Mg", "2e", 0.7456, 0.25, 0.5118], ["Zn", "2e", 0.9526, 0.25, 0.103]], "relaxed_in": "r²SCAN", "starting_structure": "a calculated one from the Alexandria database"}, "ground_state": {"method": "r²SCAN", "program": "dft", "energy_above_hull_meV_per_atom": 21, "magnetic_order": "none"}, "notes_on_the_results": {"notes": ["The free electrons' plasma energy is 5.59 eV (6.0 along b, 5.5 at 50° from c and 5.2 at 34° from a). The plasmon is given for light polarised in the direction in which the crystal conducts best. With the transitions between bands, the lowest plasmon lies at 9.98 eV, where that polarisation's ε₁ rises through zero and ε₂, with the free electrons' part, is 0.24.", "Up to 8 eV, the mean ε₂ of the transitions between bands has a local peak of 13 at 2.0 eV. For light polarised in the direction in which the crystal conducts best, the ε₂ of the transitions between bands is already over 1 at 0.3 eV, the lowest energy that is looked at, so no onset is given. A clear window, in which it stays under 1 just above the plasmon, is looked for only where the plasmon lies under 5 eV.", "At 633 nm, depending on the polarisation, the reflectance runs from 68 to 72%, a contrast of 4 points.", "Between 0.5 and 5 eV, a small sphere of it in water absorbs with its most prominent peak at 4.93 eV, where its cross-section for each volume is 347 μm² per μm³ and ε is −3.0 + 1.2i. The sphere's plasmon needs ε₁ near −3.5 and a small ε₂."]}, "run_times": {"this_property": ["r²SCAN single point with independent-particle optics (20 atoms, 168 k-points, 84-point k-mesh for the optics, 173 bands, k·p interpolation between the k-points): 55 s on 16 vCPUs (Intel Xeon)."]}}